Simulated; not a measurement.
{"formula": "Rb2CaGeI6", "space_group": "Fm-3m", "property": "Bader charges", "method": {"name": "r²SCAN+rVV10, with Bader's analysis of the density", "program": "our DFT code", "known_error": "In our tests on over 100 crystals, our DFT code's and VASP's mean charges of an element differed by 0.01 e in the median, and by about 0.3 e at most, in perchlorates, where our DFT code's match a calculation with all the electrons."}, "notes": ["A Bader charge is not an oxidation state: in a salt it's usually smaller, and in an alloy it also counts how the atoms share the space.", "Our own script averages the atoms' charges, and gives any maximum of the density on a bond between two like atoms of a non-metal or metalloid to those atoms.", "The values leave out spin–orbit coupling.", "The remaining notes are on the crystal's structure and ground state.", "The gap of a halide in r²SCAN+rVV10 is typically 25 to 35% too narrow, by our tests.", "With spin–orbit coupling a gap in r²SCAN+rVV10 is usually too narrow, so it needn't be nearer the real one than the gap without."], "structure": {"cell": {"a": 11.983}, "sites": [["Rb", "8c", 0.25, 0.25, 0.25], ["Ca", "4a", 0, 0, 0], ["Ge", "4b", 0.5, 0.5, 0.5], ["I", "24e", 0.2545, 0, 0]], "relaxed_in": "r²SCAN+rVV10", "starting_structure": "a calculated one from the Alexandria database"}, "values": {"mean_charges_e": {"Rb": 0.89, "Ca": 1.49, "Ge": 0.83, "I": -0.68}, "mean_basin_volumes_Å3": {"Rb": 35.2, "Ca": 14.0, "Ge": 18.1, "I": 54.2}}, "ground_state": {"method": "r²SCAN+rVV10", "program": "our DFT code", "energy_above_hull_meV_per_atom": 80, "magnetic_order": "none"}, "run_times": {"this_property": ["Our DFT code, r²SCAN+rVV10 single point with Bader charges (10 atoms, 5×5×5 k-mesh): 13 s on 4 vCPUs (AMD EPYC)."]}}